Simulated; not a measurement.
{"formula": "C5H13NO", "space_group": "P2_1/c", "property": "effective masses", "method": {"name": "r²SCAN+rVV10 without spin–orbit coupling or phonons, as the bare bands' conductivity masses, averaged over each edge's carriers at 300 K", "program": "The DFT code and BoltzTraP2 26.3.1"}, "notes": ["A carrier's mass is the harmonic mean over directions.", "The distance to the next band is the least at one k-point, among the states within 0.1 eV of the edge.", "A density-of-states mass gives the effective density of states at 300 K, and can lie under the conductivity mass where a band isn't parabolic.", "Coordinates of k are in the reciprocal axes of the conventional cell.", "The remaining notes are on the crystal's structure and ground state.", "In a crystal of molecules, the gap in r²SCAN+rVV10 was typically 35 to 45% narrower than by G₀W₀ in our tests."], "caution": "Some of these results are doubtful; see the notes after them.", "structure": {"cell": {"a": 12.537, "b": 4.41, "c": 10.895, "beta": 100.79}, "sites": [["C", "4e", 0.0974, 0.1138, 0.4108], ["C", "4e", 0.1384, 0.1296, 0.2847], ["C", "4e", 0.1939, 0.5023, 0.0076], ["C", "4e", 0.2579, 0.0317, 0.3142], ["C", "4e", 0.266, 0.6682, 0.9302], ["H", "4e", 0.029, 0.5425, 0.9029], ["H", "4e", 0.0684, 0.1666, 0.9377], ["H", "4e", 0.0913, 0.5255, 0.7171], ["H", "4e", 0.1284, 0.1449, 0.7429], ["H", "4e", 0.1693, 0.6479, 0.0785], ["H", "4e", 0.2405, 0.1863, 0.5567], ["H", "4e", 0.2291, 0.6122, 0.4015], ["H", "4e", 0.2847, 0.5859, 0.7371], ["H", "4e", 0.312, 0.2274, 0.3375], ["H", "4e", 0.3845, 0.6047, 0.5546], ["H", "4e", 0.4078, 0.5349, 0.0409], ["H", "4e", 0.4613, 0.7139, 0.3828], ["H", "4e", 0.495, 0.1319, 0.7304], ["O", "4e", 0.4854, 0.1896, 0.1749], ["N", "4e", 0.3783, 0.723, 0.9914]], "relaxed_in": "r²SCAN+rVV10", "starting_structure": "a measured one from the Crystallography Open Database"}, "values": {"electron_mass_mₑ": 2.7, "electron_masses_by_direction_mₑ": {"at 5° from c": 1.6, "along b": 2.3, "at 5° from the normal to the bc plane": 24}, "electron_density_of_states_mass_mₑ": 3.3, "effective_density_of_conduction_states_at_300_K_per_cm3": 1.5e+20, "conduction_bottom_at": "Γ", "distance_to_the_next_conduction_band_eV": 0.02, "hole_mass_mₑ": 9.9, "hole_masses_by_direction_mₑ": {"at 17° from c": 5.3, "at 17° from the normal to the bc plane": 11, "along b": 47}, "hole_density_of_states_mass_mₑ": 8.0, "effective_density_of_valence_states_at_300_K_per_cm3": 5.7e+20, "valence_top_at": "zone-boundary point k = (0.5, 0, 0)", "distance_to_the_next_valence_band_eV": 0.0}, "ground_state": {"method": "r²SCAN+rVV10", "program": "dft", "energy_above_hull_meV_per_atom": 62, "magnetic_order": "none"}, "notes_on_the_results": {"notes": ["The remaining notes are on the crystal's structure and ground state.", "Its volume ends 10% smaller and its cell's b ends 6% shorter than in the measured structure from which it began. The calculation leaves out thermal and zero-point expansion.", "Learned potentials relaxed some other structures of this formula and put them higher, and DFT didn't calculate them, so one may still be lower."], "on_the_method": {"known_error": "We have no test on crystals of molecules or on bands as narrow as its holes', whose masses depend strongly on the functional, and whose real carriers often hop as small polarons."}}, "run_times": {"this_property": ["r²SCAN+rVV10 single point with band energies, 5 runs (80 atoms, 18 k-points): from 15 s (bands at 32 k-points) to 2.0 min (bands at 320 k-points) on 16 vCPUs (Intel Xeon), summing to 6.0 min.", "BoltzTraP2, band interpolation and Boltzmann transport (80 atoms, 8 bands, 415 irreducible k-points): 3 s on 4 vCPUs (AMD EPYC).", "Together these used 95 vCPU-minutes."]}}